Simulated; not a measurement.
{"formula": "CaLa2Ta2N6", "space_group": "I4/mmm", "property": "phonon spectrum", "method": {"name": "harmonic phonons by finite displacements in r²SCAN", "program": "Our DFT code for the forces and phonopy 4.13 for the interpolation, with our own scripts for the force constants and sums", "known_error": "In our tests of r²SCAN, 11 of 136 crystals with a measured structure had an imaginary mode, and in 7 crystals whose lowest mode was at 20i to 73i cm⁻¹, VASP's lay within 9 cm⁻¹ of it."}, "notes": ["The force constants are from frozen waves at 4 distinct wavevectors, on a superlattice that is at least 8 Å across.", "The LO–TO splitting is from Born charges and ε∞ found by perturbation theory in our DFT code with r²SCAN.", "The optical frequencies at Γ are without the shift of the longitudinal modes.", "The zone's boundary is listed only where a wave doubles the cell.", "The dispersion's lines are in the reciprocal axes of the conventional cell, and run from Γ up to the wave that doubles the primitive cell. A point with * is interpolated, which is least sure for the lowest branches, and can make a real mode imaginary. At ζ = 0 the longitudinal modes have their shift for that direction. On a superlattice under 10 Å across, a low mode with * can be off by half or more, as one was in our test of HfVGe.", "A negative frequency is an imaginary one.", "Wavevectors q are in the reciprocal axes of the conventional cell.", "The values leave out spin–orbit coupling."], "caution": "Some of these results are doubtful; see the notes after them.", "structure": {"cell": {"a": 4.051, "c": 19.847}, "sites": [["Ca", "2a", 0, 0, 0], ["La", "4e", 0, 0, 0.1781], ["Ta", "4e", 0, 0, 0.4007], ["N", "4e", 0, 0, 0.3041], ["N", "8g", 0, 0.5, 0.0839]], "relaxed_in": "r²SCAN", "starting_structure": "a calculated one, made by putting other elements into a structure from the Materials Project or the Crystallography Open Database and relaxing it with the learned potential PET-OMat"}, "values": {"has_imaginary_modes": true, "most_imaginary_frequency_cm-1": -32, "most_imaginary_at": "q = (1/2, 1/2, 0)", "highest_frequency_cm-1": 929, "optical_frequencies_at_gamma_cm-1": [63, 63, 128, 128, 132, 132, 134, 142, 159, 159, 167, 176, 176, 198, 198, 239, 265, 272, 272, 304, 304, 337, 396, 471, 623, 623, 631, 631, 772, 776], "highest_longitudinal_frequency_at_gamma_cm-1": 832, "frequencies_at_zone_boundary_cm-1": {"q = (1/2, 1/2, 0)": [-32, 93, 97, 103, 104, 104, 104, 117, 128, 130, 145, 158, 167, 169, 178, 179, 194, 259, 264, 307, 329, 349, 378, 385, 397, 525, 536, 540, 554, 678, 680, 925, 929], "q = (1/2, 0, 1/2)": [29, 85, 103, 104, 105, 105, 114, 115, 135, 151, 169, 176, 189, 195, 202, 241, 269, 294, 295, 340, 392, 397, 400, 405, 422, 437, 475, 576, 588, 691, 693, 863, 873], "q = (0, 0, 1)": [34, 34, 50, 50, 74, 103, 124, 124, 135, 135, 160, 160, 163, 178, 178, 193, 197, 197, 260, 260, 271, 271, 305, 305, 339, 472, 473, 623, 623, 631, 631, 773, 831]}, "dispersion_cm-1": {"(ζ, 0, 0)": {"ζ = 0": [0, 0, 0, 63, 63, 128, 130, 132, 132, 134, 142, 159, 167, 176, 176, 178, 198, 239, 265, 272, 272, 304, 304, 337, 396, 441, 471, 623, 623, 631, 756, 772, 776], "ζ = 1/12*": [-22, 28, 44, 67, 73, 123, 128, 132, 134, 137, 141, 164, 168, 184, 189, 193, 205, 256, 261, 270, 275, 306, 313, 342, 396, 441, 469, 621, 629, 632, 743, 778, 788], "ζ = 1/2*": [29, 86, 102, 104, 105, 105, 114, 115, 130, 161, 167, 176, 181, 195, 206, 241, 269, 294, 295, 340, 392, 397, 400, 404, 422, 437, 475, 576, 588, 690, 693, 863, 873], "ζ = 1": [34, 34, 50, 50, 74, 103, 124, 124, 135, 135, 160, 160, 163, 178, 178, 193, 197, 197, 260, 260, 271, 271, 305, 305, 339, 472, 473, 623, 623, 631, 631, 773, 831]}, "(ζ, ζ, 0)": {"ζ = 0": [0, 0, 0, 63, 63, 128, 130, 132, 132, 134, 142, 159, 167, 176, 176, 178, 198, 239, 265, 272, 272, 304, 304, 337, 396, 441, 471, 623, 623, 631, 756, 772, 776], "ζ = 1/4*": [71, 78, 95, 96, 102, 102, 120, 140, 142, 165, 167, 175, 180, 186, 209, 219, 230, 246, 259, 272, 307, 363, 378, 384, 433, 468, 515, 586, 588, 683, 701, 845, 869], "ζ = 1/2": [-32, 93, 97, 103, 104, 104, 104, 117, 128, 130, 145, 158, 167, 169, 178, 179, 194, 259, 264, 307, 329, 349, 378, 385, 397, 525, 536, 540, 554, 678, 680, 925, 929]}, "(0, 0, ζ)": {"ζ = 0": [0, 0, 0, 63, 63, 128, 128, 132, 132, 134, 159, 159, 167, 176, 176, 189, 198, 198, 257, 265, 272, 272, 304, 304, 337, 471, 475, 623, 623, 631, 631, 772, 832], "ζ = 1/2*": [21, 21, 45, 58, 58, 122, 125, 125, 134, 134, 160, 160, 165, 177, 177, 191, 198, 198, 259, 263, 271, 271, 304, 304, 338, 471, 474, 623, 623, 631, 631, 773, 831], "ζ = 1": [34, 34, 50, 50, 74, 103, 124, 124, 135, 135, 160, 160, 163, 178, 178, 193, 197, 197, 260, 260, 271, 271, 305, 305, 339, 472, 473, 623, 623, 631, 631, 773, 831]}}, "density_of_states": {"bin_width_cm-1": 50, "percent_of_modes": [1, 10, 17, 17, 6, 9, 5, 8, 4, 3, 3, 4, 2, 5, 1, 1, 1, 3, 1], "percent_imaginary": 0.1}, "mean_frequency_cm-1": null, "zero_point_energy_meV_per_atom": null, "vibrational_entropy_J_per_K_mol_atoms": null, "isochoric_heat_capacity_J_per_K_mol_atoms": null}, "ground_state": {"method": "r²SCAN", "program": "our DFT code", "energy_above_hull_meV_per_atom": 14, "magnetic_order": "none"}, "notes_on_the_results": {"notes": ["There are imaginary modes at 1 of the 4 wavevectors that were calculated. The lowest calculated mode is 32i cm⁻¹ at q = (1/2, 1/2, 0). It has 85% of its kinetic energy on N and 12% on Ta. N moves furthest. So the crystal would distort at 0 K, unless zero-point motion prevents it. Heat can make such a structure stable, which harmonic phonons can't show.", "The sums over the modes don't count as values, since they need every mode to be real. With every imaginary mode taken as a real one of the same size, the sums over the zone give a mean frequency of 313 cm⁻¹, a zero-point energy of 58.2 meV per atom, and at 298 K an entropy of 24.1 and a heat capacity of 20.0 J/(K·mol of atoms). The lowest gap in the spectrum runs from 756 to 766 cm⁻¹.", "The remaining notes are on the crystal's structure and ground state.", "In r²SCAN, a gap as narrow as this crystal's is often half the real one, or less."]}, "run_times": {"this_property": ["Our DFT code, r²SCAN single point (11 atoms, 512 k-points): 21 s on 4 vCPUs (AMD EPYC).", "Our DFT code, r²SCAN single point, 33 runs: from 21 s (11 atoms, 512 k-points) to 56 s (22 atoms, 256 k-points) on 16 vCPUs (AMD EPYC), summing to 21 min.", "Our DFT code, r²SCAN DFPT permittivity and Born charges with their ground state (11 atoms, 243 k-points, further k-points of its own for the field's response): 31 s on 16 vCPUs (AMD EPYC).", "phonopy, phonon spectrum and thermal properties from given force constants (11 atoms): 3 s on 4 vCPUs (AMD EPYC).", "phonopy, phonon density of states from given force constants (11 atoms): 2 s on 4 vCPUs (AMD EPYC).", "phonopy, phonon dispersion from given force constants (11 atoms): 1 s on 4 vCPUs (AMD EPYC).", "Together these used 5.9 vCPU-hours."]}}